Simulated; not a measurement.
{"formula": "La2Co2Sn", "space_group": "C2/c", "property": "band gap", "method": {"name": "HSE06, without phonons or spin–orbit coupling", "program": "dft", "known_error": "In our tests HSE06 closed several narrow gaps, of up to 0.3 eV, and an optical one of 0.75 eV. A zero can also be false where the real crystal has a lower symmetry."}, "notes": ["The remaining notes are on the crystal's structure and ground state.", "r²SCAN puts the magnetic metals Cr, Fe and Co too low in energy beside many of their compounds, so one that has been made can seem unstable, most of all where that element is among its competing phases.", "r²SCAN can give a metal moments that are too large, or that the real one lacks, and can choose the wrong order."], "values": {"band_gap_eV": 0.0}, "structure": {"cell": {"a": 10.053, "b": 5.863, "c": 8.036, "beta": 103.56}, "sites": [["La", "8f", 0.1493, 0.1354, 0.15], ["Co", "8f", 0.1553, 0.3489, 0.4983], ["Sn", "4e", 0, 0.631, 0.25]], "relaxed_in": "r²SCAN", "starting_structure": "a guess, made by putting other elements into a known structure and scaling its cell"}, "ground_state": {"method": "r²SCAN", "program": "dft", "energy_above_hull_meV_per_atom": 169, "band_gap_eV": 0.0, "band_gap_with_spin_orbit_eV": 0.0, "magnetic_order": "antiferromagnetic"}, "run_times": {"this_property": ["HSE06 single point with band energies (10 atoms, 75 k-points, bands at 13 k-points, spin-polarised): 2.2 min on 16 vCPUs (AMD EPYC).", "HSE06 single point (10 atoms, 75 k-points, spin-polarised): 94 s on 16 vCPUs (AMD EPYC).", "Together these used 61 vCPU-minutes."]}}